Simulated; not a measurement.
{"formula": "C17H20F2N4O3S", "space_group": "P1", "property": "spin–orbit splittings at the band edges", "method": {"name": "r²SCAN with spin–orbit coupling", "program": "dft", "known_error": "In our tests on 11 semiconductors with no atom heavier than tellurium, r²SCAN's split-off energies were typically 5% under the measured ones (in Carrier and Wei, arXiv:cond-mat/0403409), while its gaps are usually too narrow, and its spin splittings have had only one test against measurement (Sakano et al., arXiv:1205.3005)."}, "notes": ["The bands, and so the gap, were made self-consistent with spin–orbit coupling, with no atom moved.", "Coordinates of k are in the reciprocal axes of the conventional cell.", "The remaining notes are on the crystal's structure and ground state.", "In a crystal of molecules, the gap in r²SCAN+rVV10 was typically 35 to 45% narrower than by G₀W₀ in our tests."], "structure": {"cell": {"a": 5.895, "b": 6.609, "c": 11.601, "alpha": 90.75, "beta": 87.62, "gamma": 66.5}, "sites": [["C", "1a", 0, 0, 0], ["C", "1a", 0.014, 0.6205, 0.1362], ["C", "1a", 0.0721, 0.2619, 0.2635], ["C", "1a", 0.0976, 0.2699, 0.7395], ["C", "1a", 0.123, 0.4075, 0.1954], ["C", "1a", 0.1611, 0.5208, 0.6019], ["C", "1a", 0.1668, 0.14, 0.8471], ["C", "1a", 0.1949, 0.7652, 0.9807], ["C", "1a", 0.2129, 0.4064, 0.703], ["C", "1a", 0.3771, 0.3036, 0.1646], ["C", "1a", 0.3774, 0.9102, 0.8202], ["C", "1a", 0.4303, 0.7782, 0.9293], ["C", "1a", 0.4556, 0.4371, 0.083], ["C", "1a", 0.4893, 0.958, 0.4728], ["C", "1a", 0.8731, 0.3613, 0.5666], ["C", "1a", 0.9247, 0.2473, 0.6677], ["C", "1a", 0.9881, 0.4976, 0.5311], ["H", "1a", 0.0631, 0.088, 0.0636], ["H", "1a", 0.124, 0.6817, 0.9167], ["H", "1a", 0.2308, 0.2288, 0.9103], ["H", "1a", 0.2567, 0.6246, 0.5776], ["H", "1a", 0.3055, 0.8281, 0.7573], ["H", "1a", 0.3532, 0.1154, 0.5074], ["H", "1a", 0.4949, 0.3584, -0.0041], ["H", "1a", 0.5017, 0.8586, 0.9936], ["H", "1a", 0.5338, 0.8307, 0.5372], ["H", "1a", 0.5746, 0.6149, 0.9078], ["H", "1a", 0.5709, 0.006, 0.699], ["H", "1a", 0.6212, 0.4594, 0.1078], ["H", "1a", 0.6573, -0.0268, 0.4396], ["H", "1a", 0.683, 0.9852, 0.8264], ["H", "1a", 0.8316, 0.1417, 0.6916], ["H", "1a", 0.8227, 1.0017, 0.0323], ["H", "1a", 0.8981, 0.6084, 0.066], ["H", "1a", 0.8985, 0.7606, 0.1923], ["H", "1a", 0.9063, 0.2624, 0.3065], ["H", "1a", 0.9479, 0.5805, 0.45], ["O", "1a", 0.1253, 0.8707, 0.3947], ["O", "1a", 0.5509, 0.6781, 0.3031], ["O", "1a", 0.9523, 0.1159, 0.8947], ["N", "1a", 0.2369, 0.6502, 0.0888], ["N", "1a", 0.2952, 0.0805, 0.2673], ["N", "1a", 0.4872, 0.1068, 0.208], ["N", "1a", 0.606, 0.9138, 0.7705], ["S", "1a", 0.3617, 0.869, 0.358], ["F", "1a", 0.3875, 0.4267, 0.7689], ["F", "1a", 0.7028, 0.3372, 0.4993]], "relaxed_in": "r²SCAN+rVV10", "starting_structure": "a measured one from the Crystallography Open Database"}, "values": {"r²SCAN_gap_without_the_coupling_eV": 3.19, "r²SCAN_gap_with_the_coupling_eV": 3.19, "valence_top_at": "zone-boundary point k = (0, 0.5, 0)", "conduction_bottom_at": "zone-boundary point k = (0.5, 0.5, 0)", "valence_spin_splitting_meV": 0, "valence_spin_splitting_coefficient_α_eV_Å": "under 0.05", "conduction_spin_splitting_meV": 0, "conduction_spin_splitting_coefficient_α_eV_Å": "under 0.05"}, "ground_state": {"method": "r²SCAN+rVV10", "program": "dft", "energy_above_hull_meV_per_atom": 305, "magnetic_order": "none"}, "notes_on_the_results": {"notes": ["Without the coupling, neither edge is a threefold level that lies clear of the other bands, so no split-off energy is given.", "Spins at the valence edge: the band's two branches lie within 1 meV of each other. Near the zone-boundary point k = (0, 0.5, 0) they have no splitting that is linear in k, or one with a coefficient under 0.05 eV Å.", "Spins at the conduction edge: the band's two branches lie within 1 meV of each other. Near the zone-boundary point k = (0.5, 0.5, 0) they have no splitting that is linear in k, or one with a coefficient under 0.05 eV Å.", "The remaining notes are on the crystal's structure and ground state.", "Its volume ends 6% smaller than in the measured structure from which it began. The calculation leaves out thermal and zero-point expansion."]}, "run_times": {"this_property": ["r²SCAN single point, 2 runs (47 atoms): 11 s (24 k-points) and 21 s (120 k-points) on 16 vCPUs (AMD EPYC).", "r²SCAN single point with band energies, 3 runs (47 atoms, 24 k-points): from 13 s (bands at 15 k-points) to 40 s (bands at 113 k-points) on 16 vCPUs (AMD EPYC), summing to 75 s.", "r²SCAN+SOC single point with band energies (47 atoms, 24 k-points, with a search for the band edges over many further k-points): 81 s on 16 vCPUs (AMD EPYC).", "Together these used 50 vCPU-minutes."]}}